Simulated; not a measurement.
{"material": "amorphous Ga₀.₉In₀.₁O₁.₅ on Si", "family": "amorphous insulators on silicon, germanium and other cubic channels", "design": {"channel": "Si", "host": "Ga", "guest": "In", "share": 0.1, "nitrogen": 0}, "what": "one cell of amorphous Ga₀.₉In₀.₁O₁.₅", "formula": "Ga45In5O75", "method": "Quenched from the melt with the learned potential PET-MAD, which also gave the vibrations, and relaxed with its cell in r²SCAN (our DFT code). The gap with vibrations is from one snapshot, so its difference from the gap at rest is noisy. A gap is at Γ. It passes over one filled level for every 20 anions, and up to as many empty ones that are spread over fewer than ten atoms. The optical permittivity is from r²SCAN in VASP.", "check_against_measurements": {"summary": "This method failed its check, against internal photoemission from one group on 12 channels and photoemission from seven groups on silicon. Between channels, a change in the insulator's conduction edge over the channel's valence edge was 0.68 eV off (root mean square), where 0.5 was allowed and predicting no change gives 0.70. A change of insulator was 0.69 eV off for electrons, against 0.64, and 0.87 for holes, against 0.92. Without silica, both were about twice as far off as predicting no change. Against internal photoemission, the conduction edges of insulators other than silica lay 0.5 eV too low on silicon, on average, and 0.5 eV too high on germanium. Barriers for holes were 0.7 eV too high on average, and Al₂O₃'s and HfO₂'s on silicon 0.9 to 2.3 eV too high. Nine of the alloy channels weren't compared, SiGe among them. The channel's gap, which the barrier for electrons subtracts, is unchecked, as are the density, the permittivity and the bonds.", "properties": {}}, "caveats": ["By our own rule, a cell is partly crystallised if its cations' strongest Bragg peak is over half a perfect crystal's. Glassy ones have 0.15 to 0.4 of it, and some lie between.", "The hybrid's gaps of these glasses can miss those of real films by about 2 eV either way. Silica's is 9.9 eV against a measured 8.9 (Afanas'ev and Stesmans, 2000)."], "quench_ps": 15.0, "partly_crystallised": false, "density_g_cm3": 5.406, "optical_permittivity_zz": 3.647, "gap_ev": {"r2scan": 2.327, "hse06": 3.46, "dielectric_dependent_pbe0": 4.433, "dielectric_dependent_pbe0_with_vibrations": 4.198}, "cations": {"Ga": {"anions_around": 4.556, "median_bond_angstrom": 1.889}, "In": {"anions_around": 5.0, "median_bond_angstrom": 2.136}}, "largest_force_left_ev_angstrom": 0.052, "structure_from_learned_potential": {"lattice_angstrom": [[11.486, 0.0, 0.0], [0.0, 11.486, 0.0], [0.0, 0.0, 11.486]], "sites_fractional": [["Ga", 0.4555, 0.683, 0.1353], ["O", 0.3836, 0.3977, 0.5503], ["O", 0.5828, 0.9912, 0.9553], ["O", 0.656, 0.011, 0.4132], ["Ga", 0.0754, 0.9957, 0.0214], ["Ga", 0.6671, 0.5014, 0.0705], ["O", 0.0037, 0.9905, 0.1763], ["Ga", 0.7277, 0.4145, 0.5125], ["Ga", 0.805, 0.1365, 0.432], ["Ga", 0.2401, 0.977, 0.478], ["Ga", 0.4501, 0.8623, 0.3385], ["O", 0.9526, 0.4468, 0.5253], ["O", 0.6004, 0.1904, 0.7272], ["O", 0.9712, 0.5381, 0.2749], ["O", 0.9287, 0.0436, 0.9599], ["Ga", 0.7946, 0.8806, 0.719], ["Ga", 0.9377, 0.4097, 0.1639], ["O", 0.3254, 0.6036, 0.8778], ["Ga", 0.4072, 0.7382, 0.862], ["Ga", 0.8737, 0.8983, 0.2071], ["O", 0.5832, 0.7638, 0.3952], ["Ga", 0.4617, 0.3537, 0.4157], ["O", 0.9268, 0.2459, 0.1396], ["O", 0.1567, 0.3445, 0.4421], ["O", 0.498, 0.2113, 0.9208], ["O", 0.1547, 0.1596, 0.2578], ["O", 0.4179, 0.6562, 0.6062], ["In", 0.0402, 0.5612, 0.6441], ["O", 0.4499, 0.4337, 0.7696], ["O", 0.5512, 0.749, 0.7998], ["In", 0.219, 0.1972, 0.6717], ["O", 0.6003, 0.6249, 0.1667], ["O", 0.2083, 0.9253, 0.106], ["Ga", 0.9793, 0.1357, 0.2453], ["O", 0.7671, 0.5449, 0.4237], ["O", 0.5488, 0.421, 0.2847], ["O", 0.1648, 0.68, 0.1105], ["O", 0.9059, 0.7628, 0.1141], ["O", 0.3446, 0.354, 0.2927], ["Ga", 0.4145, 0.396, 0.1515], ["Ga", 0.2485, 0.9488, 0.8003], ["O", 0.7453, 0.0106, 0.7989], ["O", 0.8444, 0.8298, 0.3506], ["Ga", 0.6637, 0.0344, 0.2402], ["Ga", 0.9224, 0.5718, 0.4194], ["Ga", 0.8586, 0.6962, 0.9754], ["In", 0.5163, 0.8141, 0.6261], ["Ga", 0.7155, 0.858, 0.4373], ["Ga", 0.5004, 0.5174, 0.6345], ["Ga", 0.2389, 0.4486, 0.5331], ["O", 0.8675, 0.2318, 0.8048], ["O", 0.1712, 0.4654, 0.9372], ["O", 0.8211, 0.0713, 0.2856], ["O", 0.7913, 0.7656, 0.834], ["O", 0.3113, 0.312, 0.0533], ["O", 0.6148, 0.186, 0.1926], ["Ga", 0.008, 0.0344, 0.615], ["O", 0.2792, 0.2669, 0.8251], ["O", 0.1883, 0.5937, 0.5178], ["Ga", 0.472, 0.9502, 0.0632], ["Ga", 0.0095, 0.4987, 0.9149], ["O", 0.4284, 0.7939, 0.0179], ["O", 0.372, 0.5479, 0.111], ["O", 0.9987, 0.6776, 0.8991], ["O", 0.133, 0.6976, 0.7166], ["Ga", 0.0424, 0.7978, 0.8016], ["Ga", 0.6746, 0.3175, 0.2661], ["O", 0.5517, 0.3866, 0.0605], ["Ga", 0.8125, 0.3824, 0.7758], ["Ga", 0.0165, 0.658, 0.1749], ["O", 0.9572, 0.2012, 0.3934], ["O", 0.5733, 0.4701, 0.4949], ["O", 0.5301, 0.9357, 0.2159], ["O", 0.3301, 0.8211, 0.745], ["Ga", 0.0534, 0.8096, 0.449], ["O", 0.3064, 0.1159, 0.5312], ["Ga", 0.6076, 0.234, 0.0375], ["O", 0.7429, 0.1722, 0.9907], ["Ga", 0.9026, 0.2067, 0.9669], ["Ga", 0.559, 0.3244, 0.8134], ["O", 0.3854, 0.0839, 0.0977], ["In", 0.6114, 0.5912, 0.3484], ["In", 0.4957, 0.0812, 0.527], ["O", 0.723, 0.6058, 0.9635], ["O", 0.6536, 0.5511, 0.6915], ["Ga", 0.1451, 0.3072, 0.0309], ["O", 0.2095, 0.8214, 0.5107], ["Ga", 0.2165, 0.8072, 0.2155], ["Ga", 0.2605, 0.7106, 0.6136], ["O", 0.4276, 0.9102, 0.4885], ["Ga", 0.7556, 0.0113, 0.9678], ["O", 0.1104, 0.386, 0.1713], ["Ga", 0.2461, 0.584, 0.017], ["O", 0.837, 0.0805, 0.5825], ["O", 0.0816, 0.7662, 0.295], ["O", 0.0452, 0.1996, 0.6211], ["O", 0.1633, 0.1408, 0.009], ["Ga", 0.3314, 0.1727, 0.9608], ["O", 0.9674, 0.6898, 0.5162], ["O", 0.0044, 0.3332, 0.9512], ["Ga", 0.6762, 0.6494, 0.8108], ["O", 0.689, 0.3891, 0.8791], ["O", 0.7443, 0.9447, 0.1174], ["O", 0.1273, 0.8975, 0.8949], ["O", 0.286, 0.9532, 0.3185], ["Ga", 0.2557, 0.0544, 0.1915], ["O", 0.9257, 0.4954, 0.7771], ["O", 0.1813, 0.4286, 0.6869], ["O", 0.9465, 0.5384, 0.0586], ["Ga", 0.0129, 0.2994, 0.5017], ["O", 0.7043, 0.8285, 0.5964], ["O", 0.9546, 0.8948, 0.6991], ["Ga", 0.528, 0.0628, 0.8191], ["O", 0.7505, 0.2922, 0.4025], ["O", 0.3625, 0.0409, 0.8619], ["O", 0.1616, 0.0223, 0.6907], ["O", 0.3687, 0.7486, 0.2544], ["Ga", 0.2877, 0.433, 0.8119], ["O", 0.5326, 0.2162, 0.427], ["Ga", 0.1915, 0.3124, 0.2891], ["Ga", 0.7627, 0.1552, 0.7105], ["O", 0.0599, 0.9739, 0.4716], ["O", 0.5207, 0.9878, 0.679], ["O", 0.7653, 0.4168, 0.1694], ["O", 0.7637, 0.3254, 0.6346]]}, "structure_after_r2scan": {"lattice_angstrom": [[11.607, 0.022, -0.09], [0.022, 11.232, -0.015], [-0.09, -0.015, 11.573]], "sites_fractional": [["Ga", 0.4552, 0.6877, 0.1374], ["O", 0.3856, 0.4007, 0.5435], ["O", 0.584, 0.9909, 0.9574], ["O", 0.6635, 0.0128, 0.4101], ["Ga", 0.0759, 0.9926, 0.025], ["Ga", 0.6663, 0.5078, 0.0772], ["O", 0.0051, 0.9865, 0.1774], ["Ga", 0.7295, 0.4135, 0.5105], ["Ga", 0.8033, 0.1288, 0.4293], ["Ga", 0.2422, 0.9828, 0.4779], ["Ga", 0.4494, 0.8699, 0.3398], ["O", 0.9491, 0.4486, 0.5211], ["O", 0.5979, 0.1888, 0.7209], ["O", 0.9686, 0.5385, 0.2746], ["O", 0.9286, 0.038, 0.9619], ["Ga", 0.7965, 0.8784, 0.7186], ["Ga", 0.9361, 0.4103, 0.1634], ["O", 0.3281, 0.5997, 0.8796], ["Ga", 0.4091, 0.7379, 0.8614], ["Ga", 0.8721, 0.8974, 0.2076], ["O", 0.5798, 0.7657, 0.4021], ["Ga", 0.4606, 0.353, 0.4109], ["O", 0.9274, 0.2458, 0.1378], ["O", 0.1537, 0.3481, 0.4379], ["O", 0.501, 0.2125, 0.9176], ["O", 0.1541, 0.1619, 0.2586], ["O", 0.4167, 0.6563, 0.6052], ["In", 0.04, 0.5596, 0.6414], ["O", 0.4493, 0.4324, 0.7635], ["O", 0.5499, 0.7482, 0.7991], ["In", 0.2111, 0.2053, 0.678], ["O", 0.5996, 0.6308, 0.1708], ["O", 0.2097, 0.9242, 0.1093], ["Ga", 0.9803, 0.1347, 0.245], ["O", 0.7652, 0.5469, 0.422], ["O", 0.5471, 0.4193, 0.2813], ["O", 0.1651, 0.6777, 0.1127], ["O", 0.9095, 0.7627, 0.1133], ["O", 0.3426, 0.3605, 0.291], ["Ga", 0.4175, 0.3967, 0.1517], ["Ga", 0.2461, 0.9497, 0.8055], ["O", 0.7426, 0.0086, 0.7988], ["O", 0.8371, 0.8188, 0.3446], ["Ga", 0.6654, 0.0306, 0.2374], ["Ga", 0.9175, 0.5783, 0.4158], ["Ga", 0.8599, 0.693, 0.9765], ["In", 0.5209, 0.8108, 0.6202], ["Ga", 0.7171, 0.856, 0.4365], ["Ga", 0.5001, 0.5152, 0.6299], ["Ga", 0.2405, 0.4474, 0.5313], ["O", 0.866, 0.2282, 0.8037], ["O", 0.1703, 0.4663, 0.9352], ["O", 0.8242, 0.0656, 0.2811], ["O", 0.7918, 0.762, 0.8331], ["O", 0.3128, 0.3147, 0.0545], ["O", 0.6175, 0.1843, 0.1873], ["Ga", 0.0079, 0.0347, 0.6169], ["O", 0.2817, 0.2676, 0.8307], ["O", 0.1874, 0.5951, 0.5242], ["Ga", 0.4727, 0.9523, 0.0624], ["Ga", 0.01, 0.4973, 0.9132], ["O", 0.4278, 0.7947, 0.0166], ["O", 0.3731, 0.5506, 0.1111], ["O", 0.9983, 0.6768, 0.9006], ["O", 0.132, 0.6963, 0.7189], ["Ga", 0.0423, 0.7974, 0.804], ["Ga", 0.6753, 0.3166, 0.264], ["O", 0.5535, 0.3904, 0.0588], ["Ga", 0.8128, 0.3822, 0.7734], ["Ga", 0.0193, 0.6578, 0.1758], ["O", 0.9522, 0.2015, 0.39], ["O", 0.575, 0.4673, 0.4924], ["O", 0.5313, 0.9328, 0.2149], ["O", 0.3257, 0.8195, 0.7481], ["Ga", 0.0627, 0.8086, 0.4516], ["O", 0.3027, 0.1211, 0.5428], ["Ga", 0.612, 0.2365, 0.0335], ["O", 0.7456, 0.1725, 0.9897], ["Ga", 0.9034, 0.2041, 0.9644], ["Ga", 0.5606, 0.3254, 0.8091], ["O", 0.3866, 0.0865, 0.1006], ["In", 0.6084, 0.5922, 0.3499], ["In", 0.4896, 0.0901, 0.5407], ["O", 0.7203, 0.6081, 0.9671], ["O", 0.6509, 0.5526, 0.689], ["Ga", 0.1464, 0.3081, 0.0307], ["O", 0.2151, 0.8242, 0.5135], ["Ga", 0.2179, 0.8064, 0.2192], ["Ga", 0.2612, 0.7132, 0.6205], ["O", 0.4299, 0.9169, 0.4887], ["Ga", 0.7556, 0.0077, 0.9672], ["O", 0.1101, 0.3907, 0.1679], ["Ga", 0.2468, 0.5838, 0.0174], ["O", 0.8379, 0.0768, 0.5818], ["O", 0.0862, 0.7644, 0.2984], ["O", 0.0415, 0.2032, 0.6184], ["O", 0.1663, 0.1391, 0.0136], ["Ga", 0.334, 0.1738, 0.9629], ["O", 0.9693, 0.6935, 0.5151], ["O", 0.0075, 0.3285, 0.9474], ["Ga", 0.6744, 0.6471, 0.8131], ["O", 0.6902, 0.3899, 0.8737], ["O", 0.7434, 0.9398, 0.1146], ["O", 0.1281, 0.8957, 0.8988], ["O", 0.2872, 0.9585, 0.3205], ["Ga", 0.2565, 0.0587, 0.1902], ["O", 0.9282, 0.4935, 0.7736], ["O", 0.1866, 0.4193, 0.6841], ["O", 0.9436, 0.5359, 0.0551], ["Ga", 0.0125, 0.3001, 0.4961], ["O", 0.7061, 0.8291, 0.5952], ["O", 0.9543, 0.8945, 0.7016], ["Ga", 0.5274, 0.0605, 0.8217], ["O", 0.7425, 0.2861, 0.4031], ["O", 0.3642, 0.0358, 0.8698], ["O", 0.1561, 0.0277, 0.701], ["O", 0.3701, 0.7502, 0.2571], ["Ga", 0.2908, 0.4356, 0.813], ["O", 0.5192, 0.2069, 0.4187], ["Ga", 0.1913, 0.3185, 0.2865], ["Ga", 0.7615, 0.1529, 0.7071], ["O", 0.0623, 0.9759, 0.4747], ["O", 0.514, 0.9837, 0.6841], ["O", 0.7647, 0.4194, 0.1729], ["O", 0.7635, 0.3238, 0.633]]}, "run_times": ["r²SCAN and HSE06 on the channel's crystal in our DFT code (8 atoms): 26 s on 16 vCPUs (Intel Xeon).", "melt, quench and vibrations of the glass with PET-MAD, 6 runs (125 atoms): 2,489 to 2,679 s each on 4 vCPUs (AMD EPYC).", "r²SCAN relaxation of the glass in our DFT code, 6 runs (125 atoms): 216 to 1,384 s each on 16 vCPUs (AMD EPYC, Intel Xeon).", "levels of the glass in our DFT code, once with HSE06 and twice with dielectric-dependent PBE0, 6 runs (125 atoms): 397 to 1,315 s each on 16 vCPUs (AMD EPYC, Intel Xeon).", "melt and quench of the insulator on the channel with PET-MAD, 10 runs (239 atoms): 764 to 2,021 s each on 16 vCPUs (AMD EPYC, Intel Xeon).", "r²SCAN relaxation of the stack in our DFT code, 10 runs (239 atoms): 159 to 320 s each on 16 vCPUs (AMD EPYC, Intel Xeon)."]}